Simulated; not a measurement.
{"formula": "Cs4Ag2AsP", "space_group": "Amm2", "property": "spin–orbit splittings at the band edges", "method": {"name": "r²SCAN with spin–orbit coupling", "program": "dft", "known_error": "In our tests on 11 semiconductors with no atom heavier than tellurium, r²SCAN's split-off energies were typically 5% under the measured ones (in Carrier and Wei, arXiv:cond-mat/0403409), while its gaps are usually too narrow, and its spin splittings have had only one test against measurement (Sakano et al., arXiv:1205.3005)."}, "notes": ["The bands, and so the gap, were made self-consistent with spin–orbit coupling, with no atom moved.", "Coordinates of k are in the reciprocal axes of the conventional cell.", "The remaining notes are on the crystal's structure and ground state.", "The gap in r²SCAN+rVV10 is typically 20 to 30% too narrow, by our tests."], "values": {"r²SCAN_gap_without_the_coupling_eV": 1.21, "r²SCAN_gap_with_the_coupling_eV": 1.2, "valence_top_at": "Γ", "conduction_bottom_at": "zone-boundary point k = (0, 0.5, 0.5)", "valence_spin_splitting_meV": 0, "valence_spin_splitting_coefficient_α_eV_Å": "under 0.05", "conduction_spin_splitting_meV": 0, "conduction_spin_splitting_coefficient_α_eV_Å": "under 0.05"}, "structure": {"cell": {"a": 6.311, "b": 10.975, "c": 8.01}, "sites": [["Cs", "4d", 0, 0.1697, 0], ["Cs", "4e", 0.5, 0.1717, 0.2897], ["Ag", "4c", 0.256, 0, 0.6521], ["As", "2a", 0, 0, 0.4081], ["P", "2b", 0.5, 0, 0.8879]], "relaxed_in": "r²SCAN+rVV10", "starting_structure": "a calculated one from the Open Quantum Materials Database"}, "ground_state": {"method": "r²SCAN+rVV10", "program": "dft", "energy_above_hull_meV_per_atom": 0, "magnetic_order": "none"}, "notes_on_the_results": {"notes": ["Without the coupling, neither edge is a threefold level that lies clear of the other bands, so no split-off energy is given.", "Spins at the valence edge: the band's two branches lie within 1 meV of each other. Near Γ they have no splitting that is linear in k, or one with a coefficient under 0.05 eV Å. The fit gives about 0.028, which is too small to be resolved here.", "Spins at the conduction edge: the band's two branches lie within 1 meV of each other. Near the zone-boundary point k = (0, 0.5, 0.5) they have no splitting that is linear in k, or one with a coefficient under 0.05 eV Å. The fit gives about 0.023, which is too small to be resolved here."]}, "run_times": {"this_property": ["r²SCAN single point, 2 runs (8 atoms): 12 s (36 k-points) and 23 s (144 k-points) on 4 vCPUs (Intel Xeon).", "r²SCAN single point with band energies, 2 runs (8 atoms, 36 k-points): 19 s (bands at 19 k-points) and 23 s (bands at 53 k-points) on 4 vCPUs (Intel Xeon).", "r²SCAN+SOC single point with band energies (8 atoms, 36 k-points, with a search for the band edges over many further k-points): 31 s on 16 vCPUs (Intel Xeon).", "Together these used 13 vCPU-minutes."]}}